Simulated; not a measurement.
{"formula": "Cs2U3OsO12", "space_group": "R-3m", "property": "magnetic ground state among collinear orders", "method": {"name": "r²SCAN", "program": "dft", "known_error": "On compounds of Ce, Yb and the actinides in our tests, it told rightly whether a magnet has a net moment or is an antiferromagnet in 29 of 41, and gave moments to 30 of 43 that have no magnetic order. Its competing phases and elements may have used any of our builds. Put on one zero, their energies agreed within 0.13 meV per atom in nine of ten, but about one magnetic run in fifty ended in another state."}, "notes": ["The moments are spins alone, and a site's is that within a sphere whose radius is about 0.4 of its atom's shortest bond. That holds only a third to three quarters of a 4d or 5d ion's spin.", "A label such as O1 counts that element's sites, in the structure's order.", "The values with spin–orbit coupling rest on a further run, with no atom moved and the spins started along c. All the others leave it out.", "A partly filled 5f shell has several states in r²SCAN, and a calculation can end in one that is up to 0.1 eV per atom above the lowest, with another gap and another ranking of the magnetic orders.", "The moments on uranium are the spins alone, without the orbital moment, which opposes the spin and is usually as large or larger. The real moments on uranium, and their order, may be quite different, or they may vanish.", "Without a U, r²SCAN can turn an insulating oxide or halide with moments into a metal.", "The magnetic orders were compared without spin–orbit coupling, which is strong on Os, and can change which is lowest.", "r²SCAN can give a metal moments that are too large, or that the real one lacks, and can choose the wrong order."], "caution": "Some of these results are doubtful; see the notes after them.", "values": {"magnetic_order": "antiferromagnetic", "kind_of_order_is_decided_in_this_method": false, "net_moment_μB_per_formula_unit": 0.0, "site_moments_μB": {"U": [0.52, -0.52, 0.0], "Os": [1.26, -1.26], "O1": [0.07, -0.07]}, "with_spin_orbit": {"sizes_of_spin_moments_μB": {"U": {"from": 0.0, "to": 0.41}, "Os": 1.2}}, "without_it_on_the_same_k_points": {"sizes_of_spin_moments_μB": {"U": {"from": 0.0, "to": 0.52}, "Os": 1.26}}, "list_of_orders": [{"order": "parallel spins", "energy_meV_per_magnetic_atom": 0}, {"order": "spins opposed in 1/12 of the Os–U pairs at 3.80 Å, 1/6 of the U–U pairs at 3.93 Å and 1/4 of the Os–U pairs at 6.73 Å", "energy_meV_per_magnetic_atom": 1.8}, {"order": "spins opposed in 1/6 of the Os–U pairs at 3.80 Å, 1/3 of the U–U pairs at 3.93 Å and half of the Os–U pairs at 6.73 Å", "energy_meV_per_magnetic_atom": 3.2}, {"order": "Os opposed to U (spins opposed in all of the Os–U pairs at 3.80 Å, none of the U–U pairs at 3.93 Å and all of the Os–U pairs at 6.73 Å) (0.2 μB on U)", "energy_meV_per_magnetic_atom": 10.4}]}, "structure": {"cell": {"a": 7.861, "c": 18.331}, "sites": [["Cs", "6c", 0, 0, 0.3716], ["U", "9d", 0.5, 0, 0.5], ["Os", "3a", 0, 0, 0], ["O", "18h", 0.1174, 0.8826, 0.9403], ["O", "18h", 0.1273, 0.8727, 0.1939]], "relaxed_in": "r²SCAN", "starting_structure": "a calculated one from the Alexandria database"}, "ground_state": {"method": "r²SCAN", "program": "dft", "energy_above_hull_meV_per_atom": 20}, "notes_on_the_results": {"notes": ["By their coarse meshes of k-points, the list's energies can be several meV off.", "The magnetic order is undecided, since the lowest states are too close to rank with confidence. One of them has a net moment of 4.0 μB per formula unit, and the values are for another. Spins are parallel out to 6.52 Å, and opposed in half of the Os–U pairs at 6.74 Å and in all of the U–U pairs at 6.81 Å. The spins form alternating (101) layers, 6.4 Å apart. The pairs that O bridges at over 140° are Os–O–U at 3.81 Å (143°), all parallel.", "This is the lowest state found from 12 collinear starts. The list's distances and energies, per magnetic atom, are from rougher runs with fewer k-points, on the structure to which parallel spins first relaxed. The order that ends lowest has none of Os–U at 3.80 Å, none of U–U at 3.93 Å and half of Os–U at 6.73 Å opposed. With the two compared states relaxed and with the full k-points, this state lies 1.8 meV per magnetic atom below parallel spins. The list leaves out further states, from +5.7 up. The atoms that count as magnetic here are 2/3 of the U and all of the Os.", "Parallel spins gain 11.2 meV per magnetic atom on leaving the crystal's symmetry, under which the electrons share a degenerate level's orbitals equally. That comes from filling some of those orbitals rather than others, together with the distortion, and mostly from the filling if the atoms hardly move. The comparison of the orders allows for it.", "In its magnetic order, a distortion strains the crystal by up to 0.3% and shifts atoms by up to 0.03 Å, which is averaged out in the structure that is given. Before that averaging, 1/3 of U has 6 O (2 at 2.07 and 4 at 2.08 Å) and 2/3 has 6 O (2 at 2.07, 2 at 2.11 and 2 at 2.15 Å).", "The ground state's Fermi level lies less than 0.1 eV above a gap of about 0.6 eV, with 2 electrons between them for every 36 atoms, and less than 0.1 eV below a gap of about 0.3 eV, with 2 holes between them for every 36 atoms. r²SCAN puts the filled 5f levels of uranium too high and the empty ones too low, which can close a gap."]}}